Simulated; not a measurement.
{"formula": "Pb(SeH)Br", "space_group": "C2/m", "property": "refractive index and optical absorption", "method": {"name": "r²SCAN+rVV10 by independent particles, moved to HSE06's gap, without excitons, local fields, phonons or spin–orbit coupling", "program": "dft", "known_error": "In our tests on 54 crystals with direct gaps over 1.2 eV, it missed the refractive index measured below the gap by 3% on average, while Abbe numbers were about a quarter too high, and absorption near the edge was often only half the measured."}, "notes": ["Local fields would lower the index and the absorption most for light polarised perpendicular to its chains. If p, d or f levels of Pb form a band edge, spin–orbit coupling mixes them, which can brighten a weak or forbidden transition, though not one that parity forbids, and can shrink the spread between polarisations.", "The onsets share the error of HSE06's gap. In our tests on ten halides of Tl or Pb, HSE06 without spin–orbit coupling missed the measured gap by 0.3 eV on average, either way.", "In our tests on five halides of Tl or Pb, HSE06's gap with the coupling was 0.4 to 1.0 eV narrower than the measured one.", "Coordinates of k are in the reciprocal axes of the conventional cell.", "The remaining notes are on the crystal's structure and ground state.", "Without spin–orbit coupling, the gap in r²SCAN+rVV10 of a compound of Pb, Bi or Po can be far wider than the real one, as it is in PbTe and Bi₂Te₃.", "With spin–orbit coupling a gap in r²SCAN+rVV10 is usually too narrow, so it needn't be nearer the real one than the gap without."], "caution": "Some of these results are doubtful; see the notes after them.", "values": {"refractive_index_at_long_wavelengths": 2.44, "electronic_permittivity": 5.95, "refractive_index_at_589_nm": 2.63, "refractive_index_at_589_nm_by_polarisation": {"at 18° from a": 2.5, "at 44° from c": 2.67, "along b": 2.72}, "birefringence_at_long_wavelengths": 0.152, "birefringence_at_589_nm": 0.218, "abbe_number": null, "onset_of_direct_absorption_at_1_per_μm_eV": 2.48, "onset_above_band_gap_eV": 0.13, "onset_of_direct_absorption_at_10_per_μm_eV": 3.53, "direct_absorption_at_589_nm_per_μm": 0, "efficiency_of_an_ideal_solar_cell_0.5_μm_thick_by_direct_absorption_percent": 11.0}, "structure": {"cell": {"a": 11.537, "b": 4.338, "c": 9.093, "beta": 116.75}, "sites": [["Pb", "4i", 0.1792, 0, 0.1878], ["H", "4i", 0.0801, 0, 0.6451], ["Se", "4i", 0.1809, 0, 0.5884], ["Br", "4i", 0.4064, 0, 0.1214]], "relaxed_in": "r²SCAN+rVV10", "starting_structure": "a calculated one, made by putting other elements into a structure from the Materials Project or the Crystallography Open Database and relaxing it with the learned potential PET-OMat"}, "ground_state": {"method": "r²SCAN+rVV10", "program": "dft", "energy_above_hull_meV_per_atom": 27, "magnetic_order": "none"}, "notes_on_the_results": {"notes": ["Every transition is moved up by 0.37 eV, which makes the least direct gap 2.46 eV, as in HSE06. The band gap in HSE06 is 2.35 eV, and without phonons nothing is absorbed between the two.", "The transition across r²SCAN+rVV10's least direct gap, at the zone-boundary point k = (1, 0, 0), is weak: its Kane energy 2|p|²/m is 0.70 eV, as a mean over polarisations. The first transition at that point whose mean Kane energy is 1 eV or more lies 1.18 eV higher.", "Some polarisation reaches 1 per μm at 2.46 eV, and at 3.15 eV all of them do, a spread of 0.69 eV. The first polarisation lies at 48° from c and the last at 27° from a, 84° apart.", "Up to 9 eV, the mean ε₂, smoothed by 0.1 eV, has a peak of 13 at 5.0 eV.", "The mean index rises by 0.1962 from 656 to 486 nm, for an Abbe number of 8.3, which doesn't count, since the crystal absorbs at or near those wavelengths.", "Sunlight (AM1.5G) offers 8.2 mA/cm² above the band gap of 2.35 eV, of which a film 500 nm thick on a mirror, with no reflection at its front, absorbs 5.8 by direct transitions. With only the radiative loss of a perfect absorber with that gap, a film's efficiency would be 11.0%.", "Spin–orbit coupling, which is left out, narrows the least direct gap by 0.30 eV, and may move the onsets by as much."]}, "run_times": {"this_property": ["HSE06 single point with band energies (8 atoms, 54 k-points, bands at 2 k-points): 18 s on 16 vCPUs (AMD EPYC).", "r²SCAN+rVV10 single point with independent-particle optics (8 atoms, 100 k-points, 76 bands, k·p interpolation between the k-points): 87 s on 4 vCPUs (Intel Xeon).", "r²SCAN+rVV10 single point with independent-particle optics (8 atoms, 100 k-points, 1 k-point for the optics, 15 empty bands): 39 s on 4 vCPUs (Intel Xeon).", "Together these used 13 vCPU-minutes."]}}